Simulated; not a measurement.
{"formula": "Sr2ZnMoO6", "space_group": "I4/m", "property": "point defect", "of": {"defect": "Li on Sr's site"}, "method": {"name": "HSE06 supercell at one k-point, with the atoms held where r²SCAN left them after a search in PBEsol, and corrected for its size", "program": "VASP 6.6.1, with our DFT code for the band gap and the permittivities, and pydefect 0.10.1 for the correction"}, "notes": ["Charges from +3 to −1 were calculated, in a supercell of 60 atoms whose images lie 9.7 Å apart. There, at one mean-value k-point, away from Γ, VASP relaxed 16 defect structures with PBEsol, and then, with r²SCAN, the best at each charge that the defect held. A relaxation stops, often at its first step in the second functional, once it is predicted to gain under 4 meV more in the first or 8 meV in the second, and that gain is counted. One that runs out of steps may have up to 50 meV left. The size correction (after Kumagai and Oba) uses a static permittivity of 30 to 37 by axis.", "This Li has no valence electron left to give once the defect's charge is −1, so at +1 the further holes are on the host's atoms. Only the nearest neighbours are listed, so longer bonds may be left out.", "In such a compound of Mo, HSE06's gap may be too wide as well as too narrow, and the levels' depths err with it.", "The remaining notes are on the crystal's structure and ground state.", "The gap in r²SCAN is typically 20 to 30% too narrow, by our tests."], "caution": "Some of these results are doubtful; see the notes after them.", "values": {"host_band_gap_eV": 3.64, "stable_charges": [1, -1], "transition_levels": [{"charges": "+1/-1", "above_valence_band_eV": 1.09, "below_conduction_band_eV": 2.55}]}, "structure": {"cell": {"a": 5.562, "c": 8.019}, "sites": [["Sr", "4d", 0, 0.5, 0.25], ["Zn", "2a", 0, 0, 0], ["Mo", "2b", 0, 0, 0.5], ["O", "4e", 0, 0, 0.2607], ["O", "8h", 0.2189, 0.302, 0]], "relaxed_in": "r²SCAN", "starting_structure": "a measured one from the Crystallography Open Database"}, "ground_state": {"method": "r²SCAN", "program": "our DFT code", "energy_above_hull_meV_per_atom": 3, "magnetic_order": "none"}, "notes_on_the_results": {"notes": ["VASP then ran HSE06 on three of the defect's structures and on the perfect cell, with the atoms held. Those are the states that were stable in r²SCAN or might become so, and the hybrid hasn't tested any other charge. The valence-band top is the perfect cell's highest level, moved by r²SCAN's step from its k-point to the true top, and the gap of 3.6 eV is HSE06's by our DFT code.", "As the Fermi level rises through the gap, the defect's charge goes from +1 to −1. (+1/−1) lies 1.09 eV above the valence-band top and 2.55 eV below the conduction-band bottom. It takes more than one electron at once (negative U), and there the charge 0 lies 0.43 eV higher.", "Counting from the valence-band top, the study from r²SCAN's energies, in the same gap, has (+1/−1) at 0.96 eV.", "At a charge of −1, it has 6 O at 1.98 to 3.09 Å, where Sr had 12 O at 2.59 to 3.05 Å (of which 6 O are now 2.98 to 3.74 Å away), and lies 0.9 Å off the site. At a charge of +1, it has 7 O at 1.99 to 3.03 Å, where Sr had 12 O at 2.59 to 3.05 Å (of which 5 O are now 3.21 to 3.69 Å away), and lies 0.8 Å off the site, and one O atom has moved 1.6 Å off its site, and two O have formed a bond of 1.51 Å.", "At a charge of +1, HSE06 leaves a force of 1.2 eV/Å, net of any in the perfect cell, on an atom, so that state might gain up to some tenths of an eV by relaxing."], "on_the_method": {"known_error": "Only two deep acceptors' levels were checked, which were 0.06 and 0.13 eV deeper than measured."}}, "run_times": {"this_property": ["Our DFT code, r²SCAN single point (10 atoms, 4×4×4 k-mesh): 12 s on 4 vCPUs (AMD EPYC 7R43).", "Our DFT code, HSE06 single point with band energies (10 atoms, 4×4×4 k-mesh, bands at 4 k-points): 35 s on 16 vCPUs (AMD EPYC).", "Our DFT code, r²SCAN single point with band energies (10 atoms, 6×6×6 k-mesh, bands at 4 k-points): 8 s on 4 vCPUs (AMD EPYC).", "Our DFT code, r²SCAN DFPT Γ-point phonons, permittivity and Born charges with their ground state (10 atoms, 5×5×5 k-mesh, further k-points of its own for the field's response): 21 s on 16 vCPUs (AMD EPYC).", "pydefect, finite-size charge corrections, 30 runs: 2 to 4 s each on 4 vCPUs (AMD EPYC), summing to 89 s.", "Its runs, timed or not, include those on the perfect crystal, and the semilocal search for the defect's structures."]}}